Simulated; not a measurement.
{"material": "amorphous SiO₂/largely crystalline HfO₂ with an oxide layer of 50% Dy and 50% Po", "family": "dipole layers between amorphous silica and largely crystalline hafnia", "design": {"dopant": "Dy", "codopant": "Po", "share": 50}, "added_cations_1e14_per_cm2": {"Dy": 3.63, "Po": 3.63}, "method": "Learned potentials made this structure. NEP89 quenched the two films, and PET-MAD relaxed them, and then, with every mass set to 25 u, melted the middle of the stack at 5000 K, held it at 3200 K for 4.5 ps, cooled it to 1400 K in 9 ps and then to 100 K, and relaxed it. r²SCAN in our DFT code at 500 eV (PAW, Γ point, dipole correction) then relaxed it for up to 12 steps, towards 0.12 eV/Å. Atoms tagged 0 stayed where the potentials put them, and those tagged 2 moved as one body. The undoped stacks' and crystalline oxides' values were calculated beforehand in our DFT code, with the same PAW files. A threshold shift is the vacuum step of a blank, which is the same stack with a layer of HfO₂, less this stack's. The learned potential is poor for open 4f shells, so it melted Y in place of Dy, and only the DFT relaxation tells the two apart. There Dy is trivalent, with its 4f electrons held in the core, so their levels are left out of the gap.", "check_against_measurements": "This method missed its check: for six elements, differences between mean shifts were 0.32 V off, where 0.25 was allowed and predicting no change gives 0.44. That supports a large change's direction, and not its size. The other quantities are unchecked. Measured with Dy alone, in other stacks: about −0.25 V from a 1 nm cap, of which an unknown share reached the interface (Van Elshocht et al., Journal of Vacuum Science and Technology B 27, 209, 2009). No measured shift was compared for Po.", "limits": "There is no silicon channel, gate metal or fixed charge, and the layer was put at the interface by hand. The potentials have no explicit long-range electrostatics. PET-MAD's energies favour large dipoles more than r²SCAN's do, so it probably exaggerates differences between layers. The slab's free faces can set its gap. The melt's height is fixed by an assumed volume for each oxide, which the added thickness mostly repeats.", "note": "This is one small glass. Its step scatters from glass to glass by 0.6 to 1.2 V, depending on the layer, so only the mean of many is a prediction. A state's shares are as our DFT code divides it among the atoms, and another division would give other shares.", "caution": "Some of these results are doubtful; see the notes after them.", "zero_of_the_shifts": "The blank only adds HfO₂ to HfO₂, which should shift nothing, yet its vacuum step lies 0.26 ± 0.05 V from that of the stack with no layer, for an unknown cause. So the zero of these shifts is unsure by about that much, and those from the blank were mostly more negative than the measured ones.", "threshold_shift_of_all_cells_V": {"mean": -0.681, "standard_error": 0.073, "cells": 126, "mean_from_the_stack_with_no_layer": -0.402}, "r2SCAN": {"vacuum_step_hafnia_less_silica_eV": -2.086, "slab_gap_eV": 2.84, "highest_filled_state_shares": {"Si": 0.04, "O": 0.95, "Hf": 0.0, "Dy": 0.0, "Po": 0.0}, "lowest_empty_state_shares": {"Si": 0.01, "O": 0.48, "Hf": 0.06, "Dy": 0.0, "Po": 0.44}, "threshold_shift_V": -0.316, "largest_force_left_eV_per_angstrom": 0.087, "dopants": {"Dy": {"effective_coordination_number": 5.45, "oxygen_bond_angstrom": 2.285, "share_of_its_oxygens_on_Si": 0.37, "share_of_its_oxygens_on_Hf": 0.63}, "Po": {"effective_coordination_number": 3.84, "oxygen_bond_angstrom": 2.106, "share_of_its_oxygens_on_Si": 0.56, "share_of_its_oxygens_on_Hf": 0.31}}, "Si_O_Si_bridges": 41, "oxygens_on_one_Si": 15, "O_O_bonds": 0}, "structure_from_the_learned_potentials": {"cell_angstrom": [10.5, 10.5, 29.0], "elements": "Si O O O O O Si Si Si O O Si O O O O Si O Si O O Si Si O O O Si O O Si O O Si Si O Si O Si O O Si Si Si O O O O O Si O O O O O O O O O Si O O O Si O Si O Si O O O Si O Hf Hf Hf O O O O O O O O O O O O Hf Hf Hf O O Hf Hf Hf O Hf Hf O Hf Hf O O O O O Hf O O O Hf Hf O Hf O O O Hf O Hf O O O O O O O O Hf O O O O O O Hf Hf Hf O Hf O O O O O O O O O Dy Po Po O Po O O Po O O O O O Dy Dy O Dy", "tags": "1110001011101001010110000001010001111000110010010101001010110110100101012222112221122111111211222121212111221111211122122111122222122121222111221111111111111111111111", "positions_angstrom": [[8.598, 5.909, 11.215], [9.096, 5.484, 9.716], [4.124, 0.527, 9.77], [1.648, 9.165, 5.487], [3.771, 7.743, 5.109], [7.476, 1.032, 5.75], [8.453, 3.35, 12.561], [8.667, 5.42, 8.163], [5.779, 6.967, 14.53], [2.83, 1.979, 14.376], [5.596, 4.137, 13.405], [5.131, 8.196, 5.896], [5.507, 9.99, 12.336], [7.151, 5.95, 8.043], [3.136, 3.356, 7.052], [9.774, 6.064, 12.351], [9.757, 3.975, 6.141], [4.817, 6.604, 13.256], [4.71, 3.02, 7.025], [1.597, 1.696, 17.123], [2.21, 4.384, 9.186], [0.182, 9.459, 6.103], [2.316, 7.725, 5.806], [6.136, 0.165, 7.772], [9.752, 8.157, 5.766], [8.655, 4.036, 7.33], [6.038, 0.501, 6.213], [3.268, 0.366, 12.215], [9.465, 2.635, 5.336], [2.836, 5.483, 10.264], [4.958, 1.707, 6.086], [1.26, 6.576, 5.386], [10.224, 6.617, 5.951], [4.844, 0.584, 11.306], [7.851, 4.505, 11.636], [5.82, 2.526, 13.29], [7.29, 6.462, 14.141], [5.891, 5.716, 7.054], [1.317, 1.88, 8.354], [0.708, 3.971, 6.858], [5.488, 1.144, 9.012], [4.453, 5.091, 12.729], [0.189, 0.71, 8.513], [9.818, 6.382, 7.522], [8.757, 10.358, 12.041], [0.458, 9.828, 7.679], [9.933, 0.17, 5.387], [5.628, 1.574, 14.56], [9.016, 1.282, 6.104], [4.175, 5.001, 11.119], [6.062, 6.858, 5.88], [10.471, 0.584, 10.126], [9.345, 1.273, 7.724], [4.539, 5.926, 7.946], [0.665, 0.585, 12.799], [2.402, 7.455, 7.416], [7.334, 2.229, 12.841], [9.585, 5.311, 5.213], [9.904, 0.843, 11.645], [3.247, 6.999, 9.732], [4.741, 8.423, 7.467], [8.667, 4.041, 14.05], [0.464, 10.378, 14.367], [5.104, 2.772, 8.569], [8.201, 5.33, 14.911], [5.697, 9.625, 5.39], [1.774, 3.389, 7.923], [7.705, 7.23, 11.305], [5.662, 4.224, 6.455], [2.291, 5.808, 15.982], [3.788, 7.325, 8.222], [6.316, 1.017, 10.392], [4.31, 4.486, 23.451], [7.81, 9.739, 23.469], [6.059, 1.822, 22.354], [7.81, 0.707, 22.077], [2.027, 5.117, 19.646], [10.07, 1.035, 15.108], [6.061, 8.444, 23.838], [4.31, 3.233, 21.866], [7.813, 8.488, 21.884], [9.158, 9.327, 19.346], [6.63, 0.721, 17.514], [6.057, 5.634, 23.884], [6.056, 0.388, 23.89], [6.555, 9.237, 18.953], [6.378, 1.734, 20.11], [6.032, 5.159, 17.632], [4.422, 8.423, 19.759], [3.76, 4.215, 19.918], [4.105, 10.199, 18.866], [4.31, 0.706, 22.069], [0.744, 8.604, 19.531], [0.209, 5.387, 18.92], [4.309, 9.741, 23.466], [0.809, 0.707, 22.07], [0.809, 4.488, 23.456], [7.56, 3.746, 19.83], [4.312, 8.486, 21.882], [7.933, 0.452, 19.297], [7.808, 4.486, 23.454], [7.837, 9.984, 15.702], [2.559, 0.39, 23.887], [9.653, 2.464, 11.876], [6.07, 7.314, 20.357], [9.553, 4.067, 19.753], [2.561, 7.076, 22.363], [9.556, 3.194, 23.829], [9.26, 1.59, 20.267], [7.664, 5.674, 18.802], [4.981, 1.896, 18.326], [2.564, 10.468, 17.374], [9.562, 8.447, 23.84], [7.876, 7.618, 19.453], [6.737, 3.208, 18.033], [4.108, 1.171, 16.728], [7.81, 5.962, 22.071], [9.559, 1.825, 22.358], [5.725, 4.62, 19.952], [9.561, 7.078, 22.364], [2.561, 5.635, 23.884], [1.228, 10.467, 19.09], [2.546, 7.774, 20.242], [9.723, 7.013, 20.286], [3.308, 2.314, 19.672], [2.561, 3.195, 23.822], [0.805, 3.234, 21.872], [9.56, 0.39, 23.891], [2.56, 1.824, 22.352], [7.809, 3.235, 21.869], [5.185, 6.382, 15.928], [9.559, 5.635, 23.884], [0.811, 5.959, 22.07], [10.344, 7.204, 17.981], [0.81, 8.485, 21.882], [6.226, 9.314, 16.856], [0.809, 9.741, 23.465], [6.06, 7.077, 22.362], [6.058, 3.192, 23.823], [3.325, 7.204, 16.789], [0.487, 4.055, 17.512], [9.545, 6.217, 15.359], [4.311, 5.96, 22.065], [2.56, 8.447, 23.836], [5.99, 8.577, 14.621], [9.111, 1.277, 17.775], [4.19, 9.06, 16.298], [1.872, 10.098, 15.161], [7.35, 4.82, 16.15], [7.401, 8.887, 12.616], [1.106, 5.77, 13.298], [9.518, 8.09, 16.222], [1.618, 5.626, 11.31], [2.368, 2.265, 12.501], [10.173, 8.956, 14.213], [4.768, 2.183, 12.048], [8.202, 1.485, 15.952], [0.784, 3.875, 13.922], [4.293, 3.935, 17.875], [3.083, 4.59, 13.425], [4.514, 6.85, 18.359], [2.033, 8.437, 17.744], [1.954, 3.563, 15.921], [4.128, 10.489, 14.366], [7.595, 7.779, 17.191], [0.449, 2.158, 18.88]]}, "structure_after_r2SCAN": {"cell_angstrom": [10.5, 10.5, 29.0], "elements": "Si O O O O O Si Si Si O O Si O O O O Si O Si O O Si Si O O O Si O O Si O O Si Si O Si O Si O O Si Si Si O O O O O Si O O O O O O O O O Si O O O Si O Si O Si O O O Si O Hf Hf Hf O O O O O O O O O O O O Hf Hf Hf O O Hf Hf Hf O Hf Hf O Hf Hf O O O O O Hf O O O Hf Hf O Hf O O O Hf O Hf O O O O O O O O Hf O O O O O O Hf Hf Hf O Hf O O O O O O O O O Dy Po Po O Po O O Po O O O O O Dy Dy O Dy", "tags": "1110001011101001010110000001010001111000110010010101001010110110100101012222112221122111111211222121212111221111211122122111122222122121222111221111111111111111111111", "positions_angstrom": [[8.428, 5.686, 11.163], [9.079, 5.382, 9.71], [3.974, 0.462, 9.558], [1.648, 9.165, 5.487], [3.771, 7.743, 5.109], [7.476, 1.032, 5.75], [8.229, 3.072, 12.388], [8.667, 5.42, 8.163], [5.497, 6.57, 14.263], [2.526, 1.642, 14.171], [5.423, 3.869, 13.243], [5.131, 8.196, 5.896], [5.207, 9.762, 12.16], [7.151, 5.95, 8.043], [3.136, 3.356, 7.052], [9.59, 5.737, 12.308], [9.757, 3.975, 6.141], [4.472, 6.252, 13.051], [4.71, 3.02, 7.025], [1.105, 1.261, 16.811], [2.081, 4.422, 9.155], [0.182, 9.459, 6.103], [2.316, 7.725, 5.806], [6.136, 0.165, 7.772], [9.752, 8.157, 5.766], [8.655, 4.036, 7.33], [6.038, 0.501, 6.213], [2.977, 0.167, 11.956], [9.465, 2.635, 5.336], [2.764, 5.496, 10.194], [4.958, 1.707, 6.086], [1.26, 6.576, 5.386], [10.224, 6.617, 5.951], [4.557, 0.394, 11.143], [7.663, 4.251, 11.465], [5.582, 2.248, 13.121], [7.002, 6.06, 13.927], [5.891, 5.716, 7.054], [1.317, 1.88, 8.354], [0.708, 3.971, 6.858], [5.406, 1.111, 8.965], [4.26, 4.734, 12.488], [0.189, 0.71, 8.513], [9.818, 6.382, 7.522], [8.516, 10.106, 11.779], [0.458, 9.828, 7.679], [9.933, 0.17, 5.387], [5.364, 1.286, 14.383], [9.016, 1.282, 6.104], [4.084, 4.786, 10.886], [6.062, 6.858, 5.88], [10.449, 0.461, 10.08], [9.345, 1.273, 7.724], [4.539, 5.926, 7.946], [0.397, 0.256, 12.646], [2.402, 7.455, 7.416], [7.107, 1.951, 12.702], [9.585, 5.311, 5.213], [9.701, 0.587, 11.51], [3.254, 7.006, 9.731], [4.741, 8.423, 7.467], [8.482, 3.705, 13.884], [0.099, 10.016, 14.13], [5.104, 2.772, 8.569], [7.905, 4.956, 14.729], [5.697, 9.625, 5.39], [1.774, 3.389, 7.923], [7.516, 6.991, 11.266], [5.662, 4.224, 6.455], [1.939, 5.42, 15.532], [3.788, 7.325, 8.222], [6.115, 0.874, 10.387], [3.735, 3.95, 23.044], [7.235, 9.202, 23.062], [5.484, 1.286, 21.948], [7.235, 0.17, 21.67], [1.534, 4.648, 19.43], [9.657, 0.641, 14.85], [5.486, 7.908, 23.432], [3.736, 2.697, 21.46], [7.238, 7.952, 21.477], [8.626, 8.84, 18.984], [6.166, 0.237, 17.13], [5.482, 5.097, 23.477], [5.481, -0.149, 23.484], [6.006, 8.725, 18.546], [5.841, 1.204, 19.715], [5.537, 4.655, 17.269], [3.89, 7.959, 19.355], [3.247, 3.716, 19.55], [3.594, 9.79, 18.538], [3.735, 0.17, 21.662], [0.242, 8.151, 19.192], [-0.24, 4.938, 18.635], [3.734, 9.204, 23.059], [0.234, 0.171, 21.663], [0.234, 3.951, 23.05], [7.062, 3.228, 19.447], [3.737, 7.95, 21.476], [7.416, -0.039, 18.908], [7.233, 3.95, 23.048], [7.446, 9.618, 15.275], [1.984, -0.146, 23.48], [9.44, 2.201, 11.737], [5.489, 6.814, 19.963], [9.028, 3.593, 19.315], [1.986, 6.54, 21.957], [8.981, 2.658, 23.423], [8.674, 1.158, 19.88], [7.101, 5.218, 18.452], [4.485, 1.392, 17.974], [2.077, 10.051, 17.04], [8.988, 7.91, 23.433], [7.313, 7.138, 19.115], [6.226, 2.706, 17.642], [3.62, 0.747, 16.353], [7.235, 5.425, 21.664], [8.984, 1.288, 21.952], [5.21, 4.076, 19.554], [8.986, 6.541, 21.958], [1.986, 5.099, 23.477], [0.683, 10.001, 18.718], [2.002, 7.299, 19.841], [9.146, 6.499, 19.889], [2.751, 1.836, 19.252], [1.986, 2.658, 23.415], [0.23, 2.698, 21.466], [8.986, -0.147, 23.484], [1.985, 1.287, 21.946], [7.234, 2.698, 21.462], [4.87, 6.006, 15.659], [8.984, 5.098, 23.478], [0.236, 5.423, 21.664], [10.032, 6.758, 17.666], [0.235, 7.949, 21.476], [5.862, 8.855, 16.427], [0.235, 9.205, 23.058], [5.485, 6.541, 21.956], [5.483, 2.656, 23.417], [2.925, 6.835, 16.394], [0.143, 3.66, 17.215], [9.225, 5.86, 15.188], [3.736, 5.423, 21.659], [1.985, 7.911, 23.43], [5.694, 8.171, 14.339], [8.629, 0.818, 17.436], [3.834, 8.648, 15.945], [1.513, 9.722, 14.91], [6.996, 4.368, 15.889], [7.125, 8.709, 12.454], [0.899, 5.433, 13.203], [9.198, 7.718, 15.994], [1.628, 5.743, 11.312], [2.075, 2.081, 12.338], [9.833, 8.57, 14.006], [4.484, 1.972, 11.928], [7.781, 1.088, 15.609], [0.615, 3.474, 13.672], [3.735, 3.461, 17.457], [2.889, 4.122, 13.088], [3.946, 6.34, 18.003], [1.611, 8.025, 17.337], [1.752, 3.113, 15.779], [3.752, 10.235, 14.093], [7.274, 7.378, 16.823], [-0.06, 1.717, 18.548]]}, "notes_on_the_results": {"known_limit": "Where our DFT code holds a lanthanide's 4f shell in the core, it uses pslibrary's PAW files with an added f projector. That projector was set by agreement with VASP, so a repeat in VASP isn't wholly independent. "}, "run_times": ["melt and quench of 2 cells with the learned potential PET-MAD, 64 runs (166 atoms): 2,064 to 7,037 s each on 4 vCPUs (AMD EPYC, Intel Xeon).", "r²SCAN relaxation in our DFT code, 128 runs (166 atoms): 518 to 2,985 s each on 16 vCPUs (AMD EPYC, Intel Xeon).", "HSE06 single point in our DFT code, 4 runs (166 atoms): 875 to 1,582 s each on 16 vCPUs (AMD EPYC, Intel Xeon)."]}